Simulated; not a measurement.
{"formula": "ZrB2", "space_group": "P6/mmm", "property": "relaxed structure and ground state", "method": {"name": "PBE", "program": "VASP 6.6.1", "in_general": "The crystal is relaxed with density functional theory in VASP, a plane-wave PAW code, using PBE, a GGA functional, with spin. DFT starts from a learned potential's guess (PET-MAD or PET-OMat) where that lies near the starting structure, and from the starting structure too where the guess goes far. A few collinear magnetic orders are tried wherever a moment survives, and the relaxation keeps the starting symmetry unless such an order lowers it. All this is at 0 K, for perfectly ordered crystals, without zero-point energy, spin–orbit coupling, a Hubbard U or long-range dispersion forces. VASP gives the energies, forces and stresses, and our own optimiser moves the atoms and the cell, with the stress corrected for the finite cutoff."}, "structure": {"cell": {"a": 3.171, "c": 3.543}, "sites": [["Zr", "1a", 0, 0, 0], ["B", "2d", "1/3", "2/3", 0.5]], "relaxed_in": "PBE", "starting_structure": "a measured one from the Crystallography Open Database", "before_relaxation": {"space_group": "P6/mmm", "cell": {"a": 3.165, "c": 3.52}, "sites": [["Zr", "1a", 0, 0, 0], ["B", "2d", "1/3", "2/3", 0.5]]}}, "values": {"volume_Å3_per_atom": 10.28, "density_g_per_cm3": 6.07, "formation_energy_eV_per_atom": -1.019, "band_gap_eV": 0.0, "magnetic_order": "none"}, "measured": ["Measured at an unlisted temperature: a = 3.165 Å and c = 3.520 Å (Inorganic Materials (USSR) 8, 669, 1972; COD 1510856). The relaxed volume is 1.0% larger."], "notes_on_the_results": {"notes": ["Relaxed ZrB₂: space group P6/mmm, 3 atoms in the primitive cell, 10.28 Å³ per atom, 6.07 g/cm³", "Neighbours: Zr has 12 B at 2.55 Å and 8 Zr (6 at 3.17 and 2 at 3.54 Å). B has 3 B at 1.83 Å and 6 Zr at 2.55 Å.", "Formation energy: −1.019 eV per atom, from hcp Zr (space group P6_3/mmc) and α-rhombohedral B (space group R-3m).", "Magnetism: no moments. No lower state came from starting with parallel spins.", "Band gap (PBE): none, so it is a metal. Its electrons could fill whole bands, but these overlap the next by at least 1.35 eV. The density of states at the Fermi level, averaged over about 0.1 eV, is 0.09 per eV per atom."]}, "run_times": {"this_calculation": ["VASP, PBE single point, 3 runs (3 atoms, light settings): from 6 s (180 k-points, spin-polarised) to 13 s (900 k-points, spin-polarised) on 16 vCPUs, summing to 25 s.", "The learned potential PET-OMat, finite-difference Hessian to precondition DFT's relaxation, 2 runs (3 atoms): 11 to 12 s each on 4 vCPUs (AMD EPYC).", "VASP, PBE relaxation, 2 runs (3 atoms, 2 steps): 10 s (900 k-points) and 23 s (4,335 k-points) on 16 vCPUs.", "VASP, PBE single point with band energies (3 atoms, 1,584 k-points, bands at 288 k-points): 13 s on 16 vCPUs (Intel Xeon).", "Together these used 20 vCPU-minutes."]}}